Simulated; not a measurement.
{"formula": "SbO2", "space_group": "Pna2_1", "property": "relaxed structure and ground state", "method": {"name": "SCAN", "program": "VASP 6.6.1", "in_general": "The crystal is relaxed with density functional theory in VASP, a plane-wave PAW code, using SCAN, a meta-GGA functional, with spin. DFT starts from a learned potential's guess (PET-MAD or PET-OMat) where that lies near the starting structure, and from the starting structure too where the guess goes far. A few collinear magnetic orders are tried wherever a moment survives, and the relaxation keeps the starting symmetry unless such an order lowers it. All this is at 0 K, for perfectly ordered crystals, without zero-point energy, spin–orbit coupling, a Hubbard U or long-range dispersion forces. VASP gives the energies, forces and stresses, and our own optimiser moves the atoms and the cell, with the stress corrected for the finite cutoff.", "caveats": ["This is the usual orthorhombic Sb₂O₄. An early report has it as cubic."]}, "structure": {"cell": {"a": 5.46, "b": 4.831, "c": 11.837}, "sites": [["Sb", "4a", 0.0251, 0.0358, 0], ["Sb", "4a", 0.1308, 0.5011, 0.2482], ["O", "4a", 0.0756, 0.8025, 0.8048], ["O", "4a", 0.15, 0.6673, 0.4059], ["O", "4a", 0.1536, 0.2985, 0.6909], ["O", "4a", 0.1823, 0.3408, 0.0936]], "relaxed_in": "SCAN", "starting_structure": "a measured one from the Crystallography Open Database", "before_relaxation": {"space_group": "Pna2_1", "cell": {"a": 5.434, "b": 4.809, "c": 11.779}, "sites": [["Sb", "4a", 0.0225, 0.0358, 0], ["Sb", "4a", 0.1273, 0.5008, 0.2483], ["O", "4a", 0.0822, 0.7979, 0.8052], ["O", "4a", 0.1482, 0.668, 0.4076], ["O", "4a", 0.1512, 0.2946, 0.6912], ["O", "4a", 0.1825, 0.3428, 0.0952]]}}, "values": {"volume_Å3_per_atom": 13.01, "density_g_per_cm3": 6.54, "formation_energy_eV_per_atom": -1.416, "band_gap_eV": 2.56, "least_direct_gap_eV": 2.58, "magnetic_order": "none"}, "measured": ["Measured at an unlisted temperature: a = 5.434 Å, b = 4.809 Å and c = 11.779 Å (Amador et al., Inorganic Chemistry, 1988; COD 9012516). The relaxed volume is 1.4% larger. In the measured cell, the relaxed fractional coordinates put every atom within 0.05 Å of its measured place."], "notes_on_the_results": {"notes": ["Relaxed SbO₂: space group Pna2_1, 24 atoms in the primitive cell, 13.01 Å³ per atom, 6.54 g/cm³", "Neighbours: Sb1 has 6 O (4 at 2.03 to 2.26, 1 at 2.59 and 1 at 2.94 Å) [1 more O at 3.08 Å]. Sb2 has 6 O at 1.95 to 2.03 Å [SbO₆ octahedron, angles 81 to 99°]. O1 has 3 Sb (1 at 1.97, 1 at 1.98 and 1 at 2.59 Å, the nearest two 135° apart). O2 has 3 Sb (1 at 2.03, 1 at 2.05 and 1 at 2.19 Å). O3 has 3 Sb (1 at 1.95, 1 at 1.98 and 1 at 2.94 Å, the nearest two 136° apart). O4 has 3 Sb (1 at 2.01, 1 at 2.03 and 1 at 2.26 Å). The shortest Sb–Sb distance is 3.43 Å.", "Formation energy: −1.416 eV per atom, from rhombohedral Sb (space group R-3m) and O₂ molecules.", "Magnetism: no moments survive from a start with parallel spins.", "Band gap (SCAN): 2.56 eV, indirect, from Γ to a point near k = (0, 0, 0.33). At their nearest, the two edges' k-points lie 0.18 Å⁻¹ apart. The least direct gap is 2.58 eV, at a point near k = (0, 0, 0.22). Here k is in the reciprocal axes of the conventional cell."]}, "run_times": {"this_calculation": ["VASP, SCAN single point (24 atoms, 18 k-points, spin-polarised, light settings): 11 min on 4 vCPUs (Intel Xeon).", "VASP, SCAN single point (24 atoms, 64 k-points): 8.9 min on 16 vCPUs (Intel Xeon).", "The learned potential PET-OMat, finite-difference Hessian to precondition DFT's relaxation (24 atoms): 10 s on 4 vCPUs (Intel Xeon).", "VASP, SCAN relaxation (24 atoms, 18 k-points, 10 steps): 23 min on 16 vCPUs (Intel Xeon).", "VASP, SCAN single point with band energies (24 atoms, 32 k-points, bands at 91 k-points): 18 min on 16 vCPUs (Intel Xeon).", "Together these used 14 vCPU-hours."]}}